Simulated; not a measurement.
{"formula": "Ga2Al4O8(O2)", "space_group": "Pnnm", "property": "relaxed structure and formation energy", "method": {"name": "r²SCAN", "program": "dft", "known_error": "On oxides and halides in our tests, it missed measured formation enthalpies by 0.07 eV per atom and volumes by 1% on average. Its competing phases and elements may have used any of our builds. Put on one zero, their energies agreed within 0.13 meV per atom in nine of ten, but about one magnetic run in fifty ended in another state."}, "notes": ["The hull is built from a list of measured and predicted phases of these elements, in the same method. Most of those were relaxed by a learned potential and then loosely by DFT, which in a few left the potential's cell as it was.", "A label such as Al1 counts that element's sites, in the structure's order.", "The formation energy is relative to α-Ga, fcc Al and O₂ molecules.", "Our list of phases has no other structure of this formula, so none was compared.", "The gap in r²SCAN is typically 20 to 30% too narrow, by our tests."], "caution": "Some of these results are doubtful; see the notes after them.", "structure": {"cell": {"a": 7.838, "b": 8.345, "c": 5.875}, "sites": [["Ga", "4g", 0.1984, 0.2794, 0], ["Al", "4e", 0, 0, 0.2493], ["Al", "4g", 0.2073, 0.7004, 0], ["O", "4g", 0.006, 0.5869, 0], ["O", "4g", 0.1019, 0.8844, 0], ["O", "4g", 0.3821, 0.4057, 0], ["O", "8h", 0.1757, 0.1609, 0.2556]], "relaxed_in": "r²SCAN", "before_relaxation": {"source": "a calculated one from the Alexandria database", "space_group": "Pnnm", "cell": {"a": 7.927, "b": 8.421, "c": 5.936}, "sites": [["Ga", "4g", 0.1998, 0.2788, 0], ["Al", "4e", 0, 0, 0.2492], ["Al", "4g", 0.2067, 0.7, 0], ["O", "4g", 0.0057, 0.5877, 0], ["O", "4g", 0.1012, 0.8841, 0], ["O", "4g", 0.3828, 0.4059, 0], ["O", "8h", 0.1764, 0.1606, 0.256]]}}, "values": {"formation_energy_eV_per_atom": -2.611, "energy_above_hull_meV_per_atom": 111, "cohesive_energy_eV_per_atom": 5.64, "band_gap_eV": 4.29, "gap_is_direct": false, "least_direct_gap_eV": 4.35, "density_g_per_cm3": 3.52, "volume_Å3_per_atom": 12.01, "magnetic_order": "none", "dimensions_of_bonding": 3, "is_polar": false, "nearest_neighbours_Å": {"O–O": 1.45, "Al–O": 1.73, "Ga–O": 1.78}, "neighbours": {"Ga": "4 O (1 at 1.78, 2 at 1.81 and 1 at 1.95 Å) [GaO₄ tetrahedron, angles 103 to 114°]", "Al1": "6 O (2 at 1.91, 2 at 1.92 and 2 at 1.93 Å) [AlO₆ octahedron, angles 79 to 100°]", "Al2": "4 O (2 at 1.73, 1 at 1.74 and 1 at 1.84 Å) [AlO₄ tetrahedron, angles 93 to 115°]", "O1": "1 O at 1.45 Å, 1 Al at 1.84 Å and 1 Ga at 1.95 Å", "O2": "3 Al (1 at 1.74 and 2 at 1.93 Å)", "O3 and O4": "1 Ga at 1.78 to 1.81 Å and 2 Al at 1.73 to 1.92 Å"}, "shortest_distances_of_other_pairs_Å": {"Al–Al": 2.93, "Ga–Al": 3.1}, "lowest_mixture_of_other_formulas": [{"formula": "Al2O3", "space_group": "R-3c", "share_of_atoms": 0.625, "formation_energy_eV_per_atom": -3.308, "structure_is_from": "the Materials Project"}, {"formula": "Ga2O3", "space_group": "C2/m", "share_of_atoms": 0.312, "formation_energy_eV_per_atom": -2.087, "structure_is_from": "the Materials Project"}, {"formula": "O2", "space_group": "C2/m", "share_of_atoms": 0.062, "formation_energy_eV_per_atom": -0.028, "structure_is_from": "the Materials Project"}], "energy_above_that_mixture_meV_per_atom": 111}, "notes_on_the_results": {"notes": ["A learned potential took the relaxation's first steps, and DFT finished it. Its relaxation looked for no distortion of lower symmetry, except any that an order of spins or orbitals brings. A separate calculation of its harmonic phonons, in the same method, gave an imaginary mode. That may mean that the crystal would distort at 0 K. These values are for the structure as given.", "Through its 4 O, Ga shares corners with 7 Al. Through its 6 O, Al1 shares edges with 2 Al, and corners with 4 Ga and 4 Al (Al–O–Al 122 to 130°). Through its 4 O, Al2 shares corners with 3 Ga and 4 Al (Al–O–Al 122 to 130°).", "No moments survive from a start with parallel spins.", "The band gap is indirect, from Γ to a point near k = (0, 0.33, 0). At their nearest, the two edges' k-points lie 0.25 Å⁻¹ apart. The least direct gap lies at a point near k = (0, 0.33, 0). Here k is in the reciprocal axes of the conventional cell."]}, "run_times": {"relaxation_and_ground_state": ["The learned potential PET-MAD, first guess at the structure, which DFT may not use (32 atoms): 12 s on 4 vCPUs (AMD EPYC).", "r²SCAN single point (32 atoms, 24 k-points, spin-polarised): 21 s on 4 vCPUs (AMD EPYC).", "r²SCAN single point (32 atoms, 120 k-points): 9 s on 16 vCPUs (AMD EPYC).", "r²SCAN relaxation (32 atoms, 24 k-points, 5 steps): 9 s on 16 vCPUs (AMD EPYC).", "r²SCAN single point with band energies (32 atoms, 24 k-points, bands at 55 k-points): 11 s on 16 vCPUs (AMD EPYC).", "r²SCAN single point with band energies (32 atoms, 24 k-points, bands at 12 k-points): 19 s on 4 vCPUs (AMD EPYC).", "Together these used 11 vCPU-minutes."]}}